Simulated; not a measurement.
{"step": "CCHCHCC(C)O* → CCHCHC* + CCO*", "face": "Ir(111)", "about": "Part of a network of reactions for the thermal atomic layer deposition of Ir on itself. The slab was cut from the crystal at rev-vdW-DF2's lattice (a = 3.859 Å), and is 11.1 Å thick, with its lowest 67% of atoms held. In rev-vdW-DF2's tests of this slab with Cl, CO and an adatom, a finer k-mesh than the energies' moved an energy of adsorption by up to 0.02 eV (1.0%), a wider cell (where the site was the same) by 0.05 eV (2.3%), and more held layers by 0.06 eV (2.9%), where the percentages are of those energies' mean size.", "method": "Plane-wave PAW DFT in our DFT code. rev-vdW-DF2 made the structures and vibrations, from starts that learned potentials proposed, and r²SCAN+rVV10, optB88-vdW and RPBE are single points on those structures. optB88-vdW is close kin to rev-vdW-DF2, so their agreement shows little, and RPBE has no dispersion, so it binds large fragments too weakly. A star marks what is adsorbed. Each fragment is alone in its cell on a clean face, where a film that grows is crowded and rough. Energies are electronic, with no zero-point energy unless they say so. The slab is Ir96, with its lowest 64 atoms held, in a cell of 1.03 nm² by 27.5 Å, with a dipole correction. Its k-mesh is 2×2 shifted for structures and 3×3 shifted for energies, which are extrapolated from a Gaussian smearing of 0.2 eV. Each energy had a search for lower electronic states. rev-vdW-DF2's also tested for a magnet, and the other methods have spin only where it found one. Wavenumbers are with the slab held still, so by the reduced mass the stretch of a bond to one of its atoms is too low, by up to about half where that atom is much the lighter. Reactants and products are each at their lowest found, and apart, from runs that aren't among those timed here. Atoms count as bonded within 1.22 times the sum of their covalent radii plus 0.1 Å, and hollows of different stacking aren't told apart.", "search": "The learned potential PET-MAD began 18 scans and 40 guesses with the bonds half made, and refined the lowest, which it also tried at 24 other places. Another learned potential climbed from 32 copies of the lowest tops. DFT tried 3 of the lowest paths, and a lower one may exist. Moves between sites and conformers are taken to be faster than the step. One calculator jumped between all these structures, which is the likely cause of any warning on its trajectory's energy.", "known_errors": ["Against 15 barriers of small molecules on Ru, Rh, Ir and NiAl, derived from measurements (three are those of functionals that match molecular beams, one of them RPBE), the mean absolute error was 0.41 eV (46% of the mean size) in rev-vdW-DF2, 0.50 (55%) in r²SCAN+rVV10, 0.35 (39%) in optB88-vdW and 0.16 (18%) in RPBE. On average rev-vdW-DF2 put the 7 from the gas 0.56 eV (77%) too low, the 5 splittings on the surface 0.29 eV (31%) too low and the 3 recombinations 0.28 eV (22%) too high. In rev-vdW-DF2, 29 differences between them of over 0.2 eV (0.87 on average) were 58% off, and 86% had the right sign. So rev-vdW-DF2 missed our pass mark (0.2 eV and 25%, with differences under 50% off and 85% right in sign). RPBE met it. Trends between faces are barely tested. No measured case had a halogen, a precursor or a large ligand, or was on Mo or a silicide.", "A random 162 steps were searched again on PET-MAD alone, about three times as hard and from another seed. In rev-vdW-DF2 its top was over 0.1 eV lower (about 14% of a typical barrier) in 24, and that much higher in 11. Only 10 of the lower ones were converged saddles that lead to the products, and those were at most 0.5 eV lower.", "As a test of the program alone, VASP made r²SCAN+rVV10 single points on the same structures for 1099 steps of smaller fragments without spin. Its barriers differed from our DFT code's by a mean 0.004 eV (0.6% of their mean size), and by at most 0.03."], "outcome": "The top is a saddle that was converged on DFT's forces, with a negative curvature along its mode. DFT relaxations from its two sides gave the structures before and after it. Those could stop at 0.05 eV/Å, so either may be a shelf and no true minimum.", "top_above_the_reactants_eV": {"rev-vdW-DF2": 0.61, "r²SCAN+rVV10": 0.53, "optB88-vdW": 0.78, "RPBE": 0.82, "range": "0.29 eV, 42% of their mean size (0.25 eV without RPBE)"}, "reaction_energy_eV": {"rev-vdW-DF2": -0.53, "r²SCAN+rVV10": -0.7, "optB88-vdW": -0.4, "RPBE": -0.43, "range": "0.30 eV, 58% of their mean size (0.30 eV without RPBE)", "signs": "agree"}, "rates": {"about": "By transition-state theory, at kT/h over the highest in free energy of the top and the two sides, with no tunnelling, diffusion or count of equivalent paths. Where two fragments meet, a constant is per site, and is to be multiplied by both coverages. The adsorbate's atoms vibrate harmonically on a rigid slab, with imaginary modes and those under 50 cm⁻¹ raised to that, which understates the entropy of what is loosely bound.", "°C": [200, 300, 400], "forward": {"rev-vdW-DF2_zero_point_change_to_the_top_eV": -0.08, "rev-vdW-DF2_prefactor_over_the_top_at_300_°C_per_s": "6.5e+12", "log10_rate_constant_per_s": {"rev-vdW-DF2": [7.1, 8.2, 8.9], "r²SCAN+rVV10": [7.9, 8.8, 9.5], "optB88-vdW": [5.2, 6.6, 7.6], "RPBE": [4.8, 6.3, 7.3], "range": [3.1, 2.5, 2.2], "range_without_RPBE": [2.7, 2.2, 1.9]}}, "backward": {"rev-vdW-DF2_zero_point_change_to_the_top_eV": -0.04, "rev-vdW-DF2_prefactor_over_the_top_at_300_°C_per_s": "2.4e+12", "log10_rate_constant_per_s": {"rev-vdW-DF2": [0.7, 2.7, 4.2], "r²SCAN+rVV10": [-0.3, 1.9, 3.5], "optB88-vdW": [0.2, 2.4, 3.9], "RPBE": [-0.5, 1.7, 3.3], "range": [1.2, 1.0, 0.9], "range_without_RPBE": [1.0, 0.8, 0.7]}}}, "in_rev-vdW-DF2": {"apart": {"CCHCHCC(C)O*": "C to 3 Ir (×2); C to 1 Ir", "CCHCHC*": "C to 3 Ir (×2); C to 1 Ir (×2)", "CCO*": "C to 3 Ir"}, "along_the_path": {"before": {"eV_against_the_top_on_the_structures_mesh": -0.46, "parting_C6–C7_Å": 1.53, "bonded": "C to 3 Ir (×2); C to 1 Ir (×2); C to 2 Ir"}, "top": {"eV_against_the_top_on_the_structures_mesh": 0.0, "parting_C6–C7_Å": 1.98, "bonded": "C to 3 Ir (×3); C to 1 Ir (×2)"}, "after": {"eV_against_the_top_on_the_structures_mesh": -0.82, "parting_C6–C7_Å": 3.37, "bonded": "C to 3 Ir (×3); C to 1 Ir (×2)"}}, "at_the_top": {"bonds_to_the_slab_Å": {"C1–Ir(s)": [2.0, 2.02, 2.08], "C2–Ir(s)": [2.26], "C4–Ir(s)": [2.24], "C6–Ir(s)": [2.0, 2.12, 2.26], "C8–Ir(s)": [2.0, 2.04, 2.09]}, "own_bonds_Å": {"C1–C2": 1.44, "C2–H3": 1.09, "C2–C4": 1.49, "C4–H5": 1.09, "C4–C6": 1.45, "C7–C8": 1.43, "C7–O9": 1.18}, "bader_charge_e": -1.0, "bader_charges_e": {"C1": -0.38, "C2": -0.04, "H3": 0.09, "C4": -0.05, "H5": 0.09, "C6": -0.34, "C7": 1.02, "C8": -0.33, "O9": -1.05}, "work_function_eV": {"clean": 5.75, "with_it": 5.39}, "d_band_centre_of_the_bonded_atoms_when_clean_eV": -2.13, "largest_move_of_a_slab_atom_Å": 0.16, "wavenumbers_cm-1": "480i 52 148 267 269 306 378 395 418 488 494 534 544 595 639 738 798 861 947 1014 1085 1141 1222 1306 1833 3056 3073", "structure_Å": "C1 0.00 0.00 1.30; C2 -1.16 0.00 2.15; H3 -1.35 -0.74 2.93; C4 -1.88 1.31 2.17; H5 -2.56 1.54 2.99; C6 -1.14 2.34 1.46; C7 -0.47 3.94 2.42; C8 0.06 4.63 1.30; O9 -0.71 3.99 3.58; Ir(s) -1.44 -0.84 0.07; Ir(s) 1.39 -0.84 0.14; Ir(s) 0.10 1.60 0.07; Ir(s) -2.80 1.54 0.15; Ir(s) -1.47 3.92 0.07; Ir(s) -0.02 6.29 0.12; Ir(s) 1.45 3.89 0.06"}}, "run_times": ["a search for a fragment's poses with the learned potential PET-MAD (105 atoms): 892 s on 16 vCPUs (AMD EPYC).", "a search for a step's saddles with the learned potential PET-MAD (105 atoms): 1,055 s on 16 vCPUs (AMD EPYC).", "rev-vdW-DF2 search for a saddle and its ends in our DFT code, with the learned potential PET-MAD choosing the steps, 2 runs (105 atoms): 975 to 1,222 s each on 16 vCPUs (AMD EPYC).", "rev-vdW-DF2 relaxation of a slab in our DFT code (96 atoms): 58 s on 16 vCPUs (AMD EPYC).", "rev-vdW-DF2 single point on a slab in our DFT code, with a search for lower electronic states, 3 runs (96 to 105 atoms): 30 to 684 s each on 16 vCPUs (AMD EPYC).", "r²SCAN+rVV10 single point on a slab in our DFT code, with a search for lower electronic states, 2 runs (96 to 105 atoms): 206 to 424 s each on 16 vCPUs (AMD EPYC).", "optB88-vdW single point on a slab in our DFT code, with a search for lower electronic states, 2 runs (96 to 105 atoms): 52 to 113 s each on 16 vCPUs (AMD EPYC).", "RPBE single point on a slab in our DFT code, with a search for lower electronic states, 2 runs (96 to 105 atoms): 39 to 103 s each on 16 vCPUs (AMD EPYC).", "searches for saddles and their ends with a learned potential, and not DFT (105 atoms): 16 s on one shared H100.", "rev-vdW-DF2 force constants of an adsorbate by finite differences in our DFT code, 2 runs (105 atoms): 772 to 808 s each on 16 vCPUs (AMD EPYC)."]}